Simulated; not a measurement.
{"formula": "MgAg2Zn2", "space_group": "P4/mbm", "property": "optical response and colour of a metal", "method": {"name": "r²SCAN", "program": "dft", "known_error": "In our tests on 21 metals, its reflectance near 633 nm missed the measured one by 4 percentage points in the median, but by 19 to 28 in copper, TiN and AuAl₂, and in an earlier test by 38 in VN."}, "notes": ["The spectrum is that of independent particles, without local fields or spin–orbit coupling. The free electrons' damping isn't calculated, but taken as 0.1 eV. The transitions between bands are smeared by 0.1 eV, and their lifetimes, which would smooth peaks and dips, are left out.", "A reflectance is a flat surface's at normal incidence, and the colour is that of its mirror reflection in daylight. They and ε are means over polarisations. The film is free-standing and has that mean ε, and the sunlight is AM1.5G. The sphere is far smaller than the wavelength, and a value for a range is a mean over photon energy.", "r²SCAN puts the filled d bands of Ag too high, so any transitions from them begin too low, in a true metal by some tenths of an eV.", "The lowest plasmon is taken as the first energy at which ε₁ rises through zero with an ε₂ under 2, or under 5 if that zero is sharp. The strongest peak of energy loss can lie far higher. Over 8 eV ε₁ often grazes zero, so the plasmon can be many eV wide, and another zero could have counted. Its energy hasn't been tested against measurement."], "structure": {"cell": {"a": 7.385, "c": 3.097}, "sites": [["Mg", "2a", 0, 0, 0], ["Ag", "4g", 0.1394, 0.6394, 0], ["Zn", "4h", 0.3409, 0.8409, 0.5]], "relaxed_in": "r²SCAN", "starting_structure": "a calculated one from the Alexandria database"}, "values": {"unscreened_plasma_energy_of_free_electrons_eV": 6.24, "least_unscreened_plasma_energy_over_polarisations_eV": 5.92, "polarisation_of_plasmon_and_onset": "along c", "lowest_plasmon_eV": 10.77, "interband_onset_eV": null, "reflectance_percent": {"450 nm": 79, "550 nm": 77, "633 nm": 76, "650 nm": 76}, "permittivity_at_633_nm": {"ε1": -25, "ε2": 34}, "interband_ε2": {"0.5 eV": 31, "0.75 eV": 27, "1 eV": 41, "1.25 eV": 44, "1.5 eV": 44, "2 eV": 32, "3 eV": 8.3, "5 eV": 1.4}, "plasmonic_quality_−ε1/ε2_at_633_nm": 0.72, "colour_CIELAB": {"L*": 90, "a*": 0, "b*": -2, "C*": 2}, "sunlight_absorbed_by_an_opaque_piece_percent": 25, "daylight_through_a_10_nm_film_percent": 13, "width_of_hyperbolic_range_eV": 0.0, "absorption_of_a_small_sphere_in_water_um2_per_um3": {"400 to 700 nm": 7.9, "700 to 1350 nm": 3.2}, "mean_interband_ε2_from_800_to_2500_nm": 37}, "ground_state": {"method": "r²SCAN", "program": "dft", "energy_above_hull_meV_per_atom": 82, "magnetic_order": "none"}, "notes_on_the_results": {"notes": ["The free electrons' plasma energy is 6.24 eV (5.9 across c and 6.8 along c). The plasmon is given for light polarised along c, where the crystal conducts best. That polarisation's ε₁ first rises through zero at 1.26 eV, but with an ε₂ of 11 that is too damped to count as a plasmon. The lowest zero that is sharp, or has little loss, is the plasmon at 10.77 eV. By axis, the lowest plasmons are: 7.80 eV (a zero at 0.84 eV is too damped) across c and none under 8 eV (a zero at 1.26 eV is too damped) along c.", "Up to 8 eV, the mean ε₂ of the transitions between bands has a local peak of 45 at 1.4 eV. For light polarised along c, the ε₂ of the transitions between bands is already over 1 at 0.3 eV, the lowest energy that is looked at, so no onset is given. A clear window, in which it stays under 1 just above the plasmon, is looked for only where the plasmon lies under 5 eV.", "At 633 nm, depending on the polarisation, it reflects 77% across c and 73% along c, a contrast of 4 points.", "Between 0.5 and 5 eV, a small sphere of it in water absorbs with its most prominent peak at 4.89 eV, where its cross-section for each volume is 361 μm² per μm³ and ε is −3.5 + 1.4i. The sphere's plasmon needs ε₁ near −3.5 and a small ε₂.", "From 1.26 eV to 1.70 eV, ε₁ is negative for one polarisation and positive for another, and that is the widest of several such stretches. But to count as hyperbolic it has to be larger in size than ε₂ in both, and no such range is 0.05 eV wide. Within that stretch it comes nearest at 1.48 eV, where ε is −20 + 51i across c and 14 + 34i along c."]}, "run_times": {"this_property": ["r²SCAN single point with independent-particle optics (10 atoms, 350 k-points, 175-point k-mesh for the optics, 125 bands, k·p interpolation between the k-points): 1.7 min on 4 vCPUs (Intel Xeon)."]}}